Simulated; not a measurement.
{"formula": "Sr2PdTiO6", "space_group": "Fm-3m", "property": "Bader charges", "method": {"name": "r²SCAN, with Bader's analysis of the density", "program": "our DFT code", "known_error": "In our tests on over 100 crystals, our DFT code's and VASP's mean charges of an element differed by 0.01 e in the median, and by about 0.3 e at most, in perchlorates, where our DFT code's match a calculation with all the electrons."}, "notes": ["A Bader charge is not an oxidation state: in a salt it's usually smaller, and in an alloy it also counts how the atoms share the space.", "Our own script averages the atoms' charges, and gives any maximum of the density on a bond between two like atoms of a non-metal or metalloid to those atoms.", "The remaining notes are on the crystal's structure and ground state.", "In our tests on compounds of Rh, Ir, Pd, Pt or Au with oxygen or a halogen, the gap in r²SCAN was typically 30 to 50% narrower than HSE06's, which may itself be too wide."], "structure": {"cell": {"a": 7.827}, "sites": [["Sr", "8c", 0.25, 0.25, 0.25], ["Pd", "4a", 0, 0, 0], ["Ti", "4b", 0.5, 0.5, 0.5], ["O", "24e", 0.2525, 0, 0]], "relaxed_in": "r²SCAN", "starting_structure": "a calculated one from the Alexandria database"}, "values": {"mean_charges_e": {"Sr": 1.64, "Pd": 1.57, "Ti": 2.31, "O": -1.19}, "mean_basin_volumes_Å3": {"Sr": 15.6, "Pd": 10.2, "Ti": 6.7, "O": 12.0}}, "ground_state": {"method": "r²SCAN", "program": "our DFT code", "energy_above_hull_meV_per_atom": 9, "magnetic_order": "none"}, "notes_on_the_results": {"notes": ["The remaining notes are on the crystal's structure and ground state.", "Another structure of this formula, one built by analogy with a form of Sr₂CePdO₆, in space group P2_1/c, lies 5 meV per atom below the crystal."]}, "run_times": {"this_property": ["Our DFT code, r²SCAN single point with Bader charges (10 atoms, 7×7×7 k-mesh): 8 s on 4 vCPUs (AMD EPYC)."]}}